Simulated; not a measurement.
{"formula": "Li2PbGeSe4", "space_group": "Cm", "property": "spin–orbit splittings at the band edges", "method": {"name": "r²SCAN with spin–orbit coupling", "program": "dft", "known_error": "In our tests on 11 semiconductors with no atom heavier than tellurium, r²SCAN's split-off energies were typically 5% under the measured ones (in Carrier and Wei, arXiv:cond-mat/0403409), while its gaps are usually too narrow, and its spin splittings have had only one test against measurement (Sakano et al., arXiv:1205.3005)."}, "notes": ["The bands, and so the gap, were made self-consistent with spin–orbit coupling, with no atom moved.", "Coordinates of k are in the reciprocal axes of the conventional cell.", "The remaining notes are on the crystal's structure and ground state.", "Without spin–orbit coupling, the gap in r²SCAN of a compound of Pb, Bi or Po can be far wider than the real one, as it is in PbTe and Bi₂Te₃.", "With spin–orbit coupling a gap in r²SCAN is usually too narrow, so it needn't be nearer the real one than the gap without."], "structure": {"cell": {"a": 8.241, "b": 9.706, "c": 6.35, "beta": 129.83}, "sites": [["Li", "4b", 0, 0.2494, 0], ["Pb", "2a", 0.0315, 0, 0.5395], ["Ge", "2a", 0.4948, 0, 0.4884], ["Se", "2a", 0.1362, 0, 0.0839], ["Se", "2a", 0.5135, 0, 0.8754], ["Se", "4b", 0.1625, 0.3003, 0.5002]], "relaxed_in": "r²SCAN", "starting_structure": "a calculated one from the Open Quantum Materials Database"}, "values": {"r²SCAN_gap_without_the_coupling_eV": 1.92, "r²SCAN_gap_with_the_coupling_eV": 1.39, "valence_top_at": "near k = (0.98, 0, −0.49)", "conduction_bottom_at": "near k = (0.12, 0.73, −0.44)", "valence_spin_splitting_meV": 4, "valence_spin_splitting_coefficient_α_eV_Å": 0.13, "conduction_spin_splitting_meV": 890}, "ground_state": {"method": "r²SCAN", "program": "dft", "energy_above_hull_meV_per_atom": 0, "magnetic_order": "none"}, "notes_on_the_results": {"notes": ["Without the coupling, neither edge is a threefold level that lies clear of the other bands, so no split-off energy is given.", "Spins at the valence edge: the band's two branches lie 4.1 meV apart. The edge lies 0.016 Å⁻¹ from the zone-boundary point k = (1, 0, −0.5), where time reversal makes them meet, and under 1 meV higher than the band there. Near that point they part by 2αk, with a linear coefficient α of 0.13 eV Å roughly across [0 0 1] and next to nothing along it. The spins mix Rashba's pattern with Dresselhaus's. Their component along any one axis makes up at most 51% of their squared length, with each direction of k weighted by its splitting squared. Rashba's pattern makes up 29% of the spins' squared length, with the same weights.", "Spins at the conduction edge: the next level's spin isn't opposed to the edge's. The edge and the nearest level with an opposed spin lie 887 meV apart. The edge is a valley away from the k-points at which time reversal makes them meet, so it has no linear coefficient. Of such points the band comes nearest to the edge at the zone-boundary point k = (1, 0, −0.5), 375 meV higher, near which its branches part by 2αk, with α of 2.22 eV Å along [0 1 0], 1.89 along [2 0 3], and next to nothing at right angles to both."]}, "run_times": {"this_property": ["r²SCAN+SOC single point with band energies (8 atoms, 60 k-points, with a search for the band edges over many further k-points): 16 s on 16 vCPUs (AMD EPYC)."]}}